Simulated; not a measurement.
{"formula": "Cs2Pu(PO4)2", "space_group": "P-3m1", "property": "refractive index and optical absorption", "method": {"name": "r²SCAN by independent particles, moved to HSE06's gap, without excitons, local fields, phonons or spin–orbit coupling", "program": "dft", "known_error": "We have no test on magnets, and in our tests on 54 other crystals with direct gaps over 1.2 eV, it missed the refractive index measured below the gap by 3% on average."}, "notes": ["Spin–orbit coupling, which is left out, splits a partly filled f shell, and may change the gap and this spectrum markedly.", "The onsets share the error of HSE06's gap. We have no test on such magnets, and in our tests on four magnetic dioxides of actinides HSE06 missed the measured gap by 0.3 eV on average.", "The remaining notes are on the crystal's structure and ground state.", "A partly filled 5f shell has several states in r²SCAN, and a calculation can end in one that is up to 0.1 eV per atom above the lowest, with another gap and another ranking of the magnetic orders.", "r²SCAN puts the filled 5f levels of plutonium too high and the empty ones too low, so the real gap may be much wider than r²SCAN's, as it was by 1.5 to 2 eV in our tests of three dioxides.", "With spin–orbit coupling a gap in r²SCAN is usually too narrow, so it needn't be nearer the real one than the gap without.", "r²SCAN can choose the wrong magnetic order, or give one to a crystal that really has none."], "caution": "Some of these results are doubtful; see the notes after them.", "structure": {"cell": {"a": 5.714, "c": 9.344}, "sites": [["Cs", "2d", "1/3", "2/3", 0.3318], ["Pu", "1a", 0, 0, 0], ["P", "2d", "1/3", "2/3", 0.8089], ["O", "2d", "1/3", "2/3", 0.6475], ["O", "6i", 0.1863, 0.8137, 0.8662]], "relaxed_in": "r²SCAN", "starting_structure": "a guess, made by putting other elements into another crystal's structure, and relaxing or resizing it with learned potentials"}, "values": {"refractive_index_at_long_wavelengths": 1.63, "electronic_permittivity": 2.67, "refractive_index_at_589_nm": 1.66, "refractive_index_at_589_nm_by_polarisation": {"across c": 1.68, "along c": 1.64}, "birefringence_at_long_wavelengths": 0.033, "birefringence_at_589_nm": 0.041, "abbe_number": 26, "onset_of_direct_absorption_at_1_per_μm_eV": 3.95, "onset_above_band_gap_eV": 0.74, "onset_of_direct_absorption_at_10_per_μm_eV": 4.0, "direct_absorption_at_589_nm_per_μm": 0, "efficiency_of_an_ideal_solar_cell_0.5_μm_thick_by_direct_absorption_percent": 0.3}, "ground_state": {"method": "r²SCAN", "program": "dft", "energy_above_hull_meV_per_atom": 0, "magnetic_order": "antiferromagnetic"}, "notes_on_the_results": {"notes": ["Every transition is moved up by 1.79 eV, which makes the least direct gap 3.30 eV, as in HSE06. The band gap in HSE06 is 3.21 eV, and without phonons nothing is absorbed between the two.", "The transition across r²SCAN's least direct gap is forbidden or nearly so: its Kane energy 2|p|²/m is under 0.01 eV. No transition at that point up to 3.0 eV higher has a mean Kane energy of 1 eV.", "Direct absorption that is under 1 per μm, but can still matter in a thick piece, begins at the least direct gap of 3.30 eV.", "The polarisations' onsets lie close together: their spread, from where one reaches 1 per μm to where all do, is 0.06 eV.", "Up to 10 eV, the mean ε₂, smoothed by 0.1 eV, has 6 peaks, of which the lowest in energy and the most prominent are 1.3 at 4.1 eV, 1.2 at 4.5 eV, 0.95 at 5.2 eV and 1.4 at 8.3 eV.", "The shift exceeds the gap that it corrects, so the strength of the absorption near the edge is uncertain. Where that absorption is strong, the index is uncertain too, even at long wavelengths. In a magnet one shift for all transitions is crude, and those within an ion's own shell, which colour many such crystals, are missing. Its magnetic order, with its orbitals, has less symmetry than the given structure, and so adds to any difference between polarisations. Domains, or warmth, would average that part out. With Pu, spin–orbit coupling could lower the edge by anything from almost nothing to about 1.2 eV, and no value from this spectrum is corrected for that. If p, d or f levels of Pu form a band edge, spin–orbit coupling mixes them, which can brighten a weak or forbidden transition, though not one that parity forbids. r²SCAN misplaces the f levels of Pu, so the transitions from or to them are unreliable.", "The order of its spins splits polarisations that the given structure makes alike, so the spread of the onsets is unsure, and the birefringence may owe something to that order.", "The remaining notes are on the crystal's structure and ground state.", "The crystal's relaxation began in space group P-3 with 13 atoms in the primitive cell, and ended within 0.03 Å of the higher symmetry of space group P-3m1.", "The ground state's moments on plutonium are the spins alone, without the orbital moments that spin–orbit coupling brings. The real moments on plutonium, and their order, may be quite different, or they may vanish.", "In its magnetic order, a distortion shifts atoms by up to 0.01 Å, which is averaged out in the structure that is given."]}, "run_times": {"this_property": ["HSE06 single point, 2 runs (26 atoms, 16 k-points, spin-polarised): 24 min to 1.9 h each on 32 vCPUs (Intel Xeon).", "PBEsol+U single point, 2 runs (26 atoms, 8 k-points, spin-polarised): 58 to 85 s each on 4 vCPUs (Intel Xeon).", "PBEsol+U search for the lowest filling of the orbitals (26 atoms, 8 k-points, spin-polarised, light settings): 3.3 min on 4 vCPUs (Intel Xeon).", "r²SCAN single point with independent-particle optics, with its SCF unconverged, 4 runs (26 atoms, 96 k-points, spin-polarised): from 3.9 min (125 empty bands) to 15 min (1 k-point for the optics, 66 empty bands) on 16 vCPUs, summing to 37 min.", "r²SCAN single point with independent-particle optics, 2 runs (26 atoms, 96 k-points, spin-polarised): 7.5 min (1 k-point for the optics, 66 empty bands) and 28 min (125 empty bands, k·p interpolation between the k-points) on 32 vCPUs (Intel Xeon).", "Together these used 104 vCPU-hours."]}}